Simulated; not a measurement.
{"formula": "GdMnB4", "space_group": "Pbam", "property": "magnetic moments under pressure", "method": {"name": "r²SCAN, from cells of slightly less and more volume with the shape and atoms relaxed, at 0 K", "program": "dft", "known_error": "In our tests of r²SCAN on three strongly magnetic metals, the net moment's fall with pressure was within 12% of the measured one in two of them, but three times too small in YFe₂, and in 29 crystals whose d ln m/d ln V was 1 or more, another meta-GGA found no magnetic order in half, and typically differed by a factor of two in the rest."}, "notes": ["The remaining notes are on the crystal's structure and ground state.", "r²SCAN can give a metal moments that are too large, or that the real one lacks, and can choose the wrong order."], "caution": "The crystal's structure or ground state is in some doubt; see the notes after the results.", "values": {"log_moment_slope_with_log_volume": 0.62, "hydrostatic_bulk_modulus_GPa": 188}, "structure": {"cell": {"a": 5.973, "b": 11.568, "c": 3.422}, "sites": [["Gd", "4g", 0.1261, 0.1506, 0], ["Mn", "4g", 0.1313, 0.4139, 0], ["B", "4h", 0.0227, 0.6899, 0.5], ["B", "4h", 0.1121, 0.5462, 0.5], ["B", "4h", 0.1397, 0.9674, 0.5], ["B", "4h", 0.2181, 0.8157, 0.5]], "relaxed_in": "r²SCAN", "starting_structure": "a measured one from the Crystallography Open Database"}, "ground_state": {"method": "r²SCAN", "program": "dft", "energy_above_hull_meV_per_atom": 0, "magnetic_order": "ferrimagnetic", "kind_of_order_is_decided_in_this_method": false}, "notes_on_the_results": {"notes": ["With 2% less and more volume (steps of 0.02 in ln V), and the shape and atoms relaxed, in the same magnetic order, the pressure changes by +3.88 and −3.62 GPa, which is a bulk modulus of 188 GPa. Each 1% of volume changes a by 0.29%, b by 0.29% and c by 0.42%.", "The integral of the spin density's size, which is 1.63 μB per atom, changes by −1.30% when squeezed and by +1.17% when stretched, so d ln m/d ln V is 0.62. The net moment changes by +0.071 and −0.054 μB per formula unit.", "The remaining notes are on the crystal's structure and ground state.", "The magnetic order is undecided, since the lowest states are too close to rank with confidence."]}, "run_times": {"this_property": ["r²SCAN relaxation in a fixed cell, 6 runs (24 atoms, 360 k-points, spin-polarised): from 41 s (3 steps) to 64 s (4 steps) on 16 vCPUs (AMD EPYC), summing to 5.2 min."]}}